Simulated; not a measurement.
{"formula": "SrPtGa2", "space_group": "Cmcm", "property": "electric field gradients and quadrupole couplings", "method": {"name": "r²SCAN", "program": "dft", "known_error": "These runs use's own PAW data, which differ from the ground state's."}, "notes": ["The gradients are for atoms at rest. Vzz is the tensor's principal value of largest size. A coupling is the size of eQVzz/h, for the isotope's tabulated quadrupole moment Q (Stone, IAEA, INDC(NDS)-0833, 2021).", "Spin–orbit coupling is left out, which can move the gradients at and beside Pt. In our tests it moved some heavy elements' by next to nothing, and Bi's in Bi₂Se₃ by over half.", "We haven't compared a gradient at Pt with measurement, so the known error doesn't cover it."], "caution": "Some of these results are doubtful; see the notes after them.", "structure": {"cell": {"a": 4.201, "b": 11.272, "c": 7.323}, "sites": [["Sr", "4c", 0, 0.0549, 0.25], ["Pt", "4c", 0, 0.7809, 0.25], ["Ga", "8f", 0, 0.3313, 0.0575]], "relaxed_in": "r²SCAN", "starting_structure": "a calculated one from the Alexandria database"}, "values": {"sites": {"Sr": {"Vzz_1e21_V_per_m2": -7.11, "asymmetry": 0.92, "isotope": "87Sr", "quadrupole_coupling_size_MHz": 52.4, "highest_NQR_line_MHz": 8.11}, "Pt": {"Vzz_1e21_V_per_m2": 15.9, "asymmetry": 0.42, "Vzz_axis": "along b"}, "Ga": {"Vzz_1e21_V_per_m2": 7.49, "asymmetry": 0.02, "isotope": "69Ga", "quadrupole_coupling_size_MHz": 31.0, "highest_NQR_line_MHz": 15.5}}}, "ground_state": {"method": "r²SCAN", "program": "dft", "energy_above_hull_meV_per_atom": 25, "magnetic_order": "none"}, "notes_on_the_results": {"notes": ["By Löwdin's projections in the DFT code, Pt's d orbitals hold 9.00 electrons, and dxy + dx²−y² − (dxz + dyz)/2 − dz² is −0.09, with z along the axis of Vzz. These counts move charge from anions to cations, so they compare only between sites with like neighbours, and to about 0.03 electron. A positive imbalance makes Vzz more positive, but uneven p orbitals, which aren't counted, often outweigh it.", "The gradient at Pt is what is left of large parts that cancel.", "At Sr and Ga, a coarser mesh of k-points may change the gradient by up to a quarter, or by 0.04 × 10²¹ V/m² where it is small.", "Where the asymmetry is near 1, Vzz's sign and axis say little.", "The remaining notes are on the crystal's structure and ground state.", "The crystal lies 25 meV per atom above another structure of this formula, one built by analogy with a form of SrNiGe₂, in space group Cmcm too but with its atoms arranged differently."]}, "run_times": {"this_property": ["r²SCAN single point with electric field gradients (8 atoms, 2,240 k-points): 1.7 min on 4 vCPUs (Intel Xeon).", "r²SCAN single point with electric field gradients on a coarser k-mesh as a check (8 atoms, 1,080 k-points): 78 s on 4 vCPUs (Intel Xeon).", "r²SCAN single point (8 atoms, 540 k-points): 26 s on 4 vCPUs (AMD EPYC).", "Together these used 14 vCPU-minutes."]}}